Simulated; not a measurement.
{"series": "the step the O vacancy + H₂ → 2 H on its cations, at the O vacancy of amorphous InGaZn₄O₇ in a stack of amorphous HfO₂ on amorphous InGaZn₄O₇, by its depth at interface 1, amorphous InGaZn₄O₇ under amorphous HfO₂", "what_changes": "its depth, and with it the local bonds and strain, which differ from site to site", "about": "These values are gathered from the members' own records, and the series may have further members that aren't given here. A pair of members is compared in the methods that have both. The methods disagree on it if two put it in opposite orders, each by more than any stated margin, and it's otherwise too close to tell if one is within that margin. Signs are counted likewise. A percentage is null where the mean size is within the margin. Agreement between methods doesn't show that they're right.", "quantities": [{"quantity": "the barrier from the start, in eV", "methods_and_checks": ["Plane-wave PAW DFT, with waves that fade out about a cutoff of 510 eV and end at 561, the one k-point (¼, ¼, ¼) and 0.01 eV of Gaussian smearing. A learned potential proposed each route, and r²SCAN and HSE06 each relaxed its ends and its elastic band, unless a member's note says otherwise. The other hybrids are single points on HSE06's path, and the other functionals on r²SCAN's. Each member has its own lowest route, so the partner atoms can differ, as well as what the series changes. A route has a start and an end. Each is this route's own local minimum, with the reactants or the products side by side, and their lowest form can lie well under it. A site alone was relaxed once from the clean stack's structure, with no search for lower forms. Against 10 measured activation energies of H₂'s reaction with dangling bonds and of the H's loss, with zero-point terms, HSE06 was 0.35 eV off on average (16% of their size). That missed our marks, but beat predicting no change between like cases. The others' mean misses were: HISS 0.36 eV (17%), r²SCAN 0.39 eV (18%). At the Si and Ge of a channel, its barriers counted from H₂ in the gas were on average 0.33 eV too low (21%), and its energies to free an H atom 0.48 eV too high (18%). Some of the measured barriers count from H₂ dissolved in the oxide, which could move that first error by 0.1 eV (6%) either way. Those are all in Si, SiGe, SiC or SiO₂, and no other material's, passivant's or step's energy was checked."], "members": [{"member": "at a depth of 0.6 Å (O142, which was bonded to one Ga, one Hf and one Zn)", "note": "In HSE06 and r²SCAN the start's H₂ is stretched, so it is bound to the site and not free. In r²SCAN another route's start, with the reactants placed otherwise, lies 0.22 eV under this one's, so the barrier from there is that much higher. In r²SCAN another route's end, with the products placed otherwise, lies 0.11 eV under this one's, so the barrier from there is that much higher. The two paths differ in whether Ga6–Hf162 and Zn29–O122 change, so some of the functionals' spread may come from that.", "HSE06": 0.07, "HISS": 0.09, "r²SCAN": 0.03, "r²SCAN+rVV10": 0.04, "RPBE": 0.05}, {"member": "at a depth of 6.7 Å (O86, which was bonded to two Ga and one Zn)", "note": "The two paths differ in whether In14–O143 changes, so some of the functionals' spread may come from that.", "HSE06": 1.48, "HISS": 1.48, "r²SCAN": 1.48, "r²SCAN+rVV10": 1.48, "RPBE": 1.58}], "agreement": {"margin": 0.05, "all methods": {"on_each_member's_sign": {"agree": 1, "disagree": 0, "too_close_to_tell": 1}, "on_each_pair's_order": {"agree": 1, "disagree": 0}}, "HISS against HSE06": {"on_each_member's_sign": {"agree": 2, "disagree": 0}, "on_each_pair's_order": {"agree": 1, "disagree": 0}, "mean_difference": 0.01, "mean_absolute_difference_as_percent_of_the_mean_size": 1.3, "mean_absolute_difference_in_changes_between_members_as_percent_of_their_mean_size": 1.4}, "r²SCAN against HSE06": {"on_each_member's_sign": {"agree": 1, "disagree": 0, "too_close_to_tell": 1}, "on_each_pair's_order": {"agree": 1, "disagree": 0}, "mean_difference": -0.02, "mean_absolute_difference_as_percent_of_the_mean_size": 2.6, "mean_absolute_difference_in_changes_between_members_as_percent_of_their_mean_size": 2.8}, "r²SCAN+rVV10 against HSE06": {"on_each_member's_sign": {"agree": 1, "disagree": 0, "too_close_to_tell": 1}, "on_each_pair's_order": {"agree": 1, "disagree": 0}, "mean_difference": -0.015, "mean_absolute_difference_as_percent_of_the_mean_size": 1.9, "mean_absolute_difference_in_changes_between_members_as_percent_of_their_mean_size": 2.1}, "RPBE against HSE06": {"on_each_member's_sign": {"agree": 1, "disagree": 0, "too_close_to_tell": 1}, "on_each_pair's_order": {"agree": 1, "disagree": 0}, "mean_difference": 0.04, "mean_absolute_difference_as_percent_of_the_mean_size": 7.7, "mean_absolute_difference_in_changes_between_members_as_percent_of_their_mean_size": 8.5}}}, {"quantity": "the reverse barrier, in eV", "methods_and_checks": ["Plane-wave PAW DFT, with waves that fade out about a cutoff of 510 eV and end at 561, the one k-point (¼, ¼, ¼) and 0.01 eV of Gaussian smearing. A learned potential proposed each route, and r²SCAN and HSE06 each relaxed its ends and its elastic band, unless a member's note says otherwise. The other hybrids are single points on HSE06's path, and the other functionals on r²SCAN's. Each member has its own lowest route, so the partner atoms can differ, as well as what the series changes. A route has a start and an end. Each is this route's own local minimum, with the reactants or the products side by side, and their lowest form can lie well under it. A site alone was relaxed once from the clean stack's structure, with no search for lower forms. Against 10 measured activation energies of H₂'s reaction with dangling bonds and of the H's loss, with zero-point terms, HSE06 was 0.35 eV off on average (16% of their size). That missed our marks, but beat predicting no change between like cases. The others' mean misses were: HISS 0.36 eV (17%), r²SCAN 0.39 eV (18%). At the Si and Ge of a channel, its barriers counted from H₂ in the gas were on average 0.33 eV too low (21%), and its energies to free an H atom 0.48 eV too high (18%). Some of the measured barriers count from H₂ dissolved in the oxide, which could move that first error by 0.1 eV (6%) either way. Those are all in Si, SiGe, SiC or SiO₂, and no other material's, passivant's or step's energy was checked."], "members": [{"member": "at a depth of 0.6 Å (O142, which was bonded to one Ga, one Hf and one Zn)", "note": "In HSE06 and r²SCAN the start's H₂ is stretched, so it is bound to the site and not free. In r²SCAN another route's start, with the reactants placed otherwise, lies 0.22 eV under this one's, so the barrier from there is that much higher. In r²SCAN another route's end, with the products placed otherwise, lies 0.11 eV under this one's, so the barrier from there is that much higher. The two paths differ in whether Ga6–Hf162 and Zn29–O122 change, so some of the functionals' spread may come from that.", "HSE06": 1.39, "HISS": 1.52, "r²SCAN": 1.36, "r²SCAN+rVV10": 1.35, "RPBE": 1.4}, {"member": "at a depth of 1.8 Å (O92, which was bonded to two Zn, one Ga and one In)", "note": "In HSE06 the program warned that an end may lie above its minimum, which would make the barrier from it too low. In HSE06 the path passes a well of at least 0.29 eV, so it is more than one step, and only one of its tops was climbed. In r²SCAN the path passes a well of at least 0.28 eV, so it is more than one step, and only one of its tops was climbed. The two paths differ in whether Ga9–O241 changes, so some of the functionals' spread may come from that.", "r²SCAN": 1.14, "r²SCAN+rVV10": 1.12, "RPBE": 0.73}, {"member": "at a depth of 2.7 Å (O84, which was bonded to three Zn and one Ga)", "note": "In HSE06 and r²SCAN an atom over 5 Å away moves by over 0.4 Å between the ends, so the energies may include a change in the stack itself. The two paths differ in whether In21–O137, Zn49–O100 and Zn59–O122 change, so some of the functionals' spread may come from that.", "HSE06": 1.38, "HISS": 1.75, "r²SCAN": 1.16, "r²SCAN+rVV10": 1.12, "RPBE": 0.83}, {"member": "at a depth of 6.7 Å (O86, which was bonded to two Ga and one Zn)", "note": "The two paths differ in whether In14–O143 changes, so some of the functionals' spread may come from that.", "HSE06": 0.72, "HISS": 0.79, "r²SCAN": 0.7, "r²SCAN+rVV10": 0.7, "RPBE": 0.67}], "agreement": {"margin": 0.05, "all methods": {"on_each_member's_sign": {"agree": 4, "disagree": 0}, "on_each_pair's_order": {"agree": 4, "disagree": 1, "too_close_to_tell": 1}}, "r²SCAN+rVV10 against r²SCAN": {"on_each_member's_sign": {"agree": 4, "disagree": 0}, "on_each_pair's_order": {"agree": 5, "disagree": 0, "too_close_to_tell": 1}, "mean_difference": -0.0175, "mean_absolute_difference_as_percent_of_the_mean_size": 1.6, "mean_absolute_difference_in_changes_between_members_as_percent_of_their_mean_size": 6.5}, "RPBE against r²SCAN": {"on_each_member's_sign": {"agree": 4, "disagree": 0}, "on_each_pair's_order": {"agree": 5, "disagree": 0, "too_close_to_tell": 1}, "mean_difference": -0.182, "mean_absolute_difference_as_percent_of_the_mean_size": 18.6, "mean_absolute_difference_in_changes_between_members_as_percent_of_their_mean_size": 82.5}, "HSE06 against r²SCAN": {"on_each_member's_sign": {"agree": 3, "disagree": 0}, "on_each_pair's_order": {"agree": 2, "disagree": 0, "too_close_to_tell": 1}, "mean_difference": 0.09, "mean_absolute_difference_as_percent_of_the_mean_size": 8.4, "mean_absolute_difference_in_changes_between_members_as_percent_of_their_mean_size": 30.3}, "HISS against r²SCAN": {"on_each_member's_sign": {"agree": 3, "disagree": 0}, "on_each_pair's_order": {"agree": 2, "disagree": 1}, "mean_difference": 0.28, "mean_absolute_difference_as_percent_of_the_mean_size": 26.1, "mean_absolute_difference_in_changes_between_members_as_percent_of_their_mean_size": 75.8}}}, {"quantity": "the reaction energy, in eV", "methods_and_checks": ["Plane-wave PAW DFT, with waves that fade out about a cutoff of 510 eV and end at 561, the one k-point (¼, ¼, ¼) and 0.01 eV of Gaussian smearing. A learned potential proposed each route, and r²SCAN and HSE06 each relaxed its ends and its elastic band, unless a member's note says otherwise. The other hybrids are single points on HSE06's path, and the other functionals on r²SCAN's. Each member has its own lowest route, so the partner atoms can differ, as well as what the series changes. A route has a start and an end. Each is this route's own local minimum, with the reactants or the products side by side, and their lowest form can lie well under it. A site alone was relaxed once from the clean stack's structure, with no search for lower forms. Against 10 measured activation energies of H₂'s reaction with dangling bonds and of the H's loss, with zero-point terms, HSE06 was 0.35 eV off on average (16% of their size). That missed our marks, but beat predicting no change between like cases. The others' mean misses were: HISS 0.36 eV (17%), r²SCAN 0.39 eV (18%). At the Si and Ge of a channel, its barriers counted from H₂ in the gas were on average 0.33 eV too low (21%), and its energies to free an H atom 0.48 eV too high (18%). Some of the measured barriers count from H₂ dissolved in the oxide, which could move that first error by 0.1 eV (6%) either way. Those are all in Si, SiGe, SiC or SiO₂, and no other material's, passivant's or step's energy was checked."], "members": [{"member": "at a depth of 0.6 Å (O142, which was bonded to one Ga, one Hf and one Zn)", "note": "In HSE06 and r²SCAN the start's H₂ is stretched, so it is bound to the site and not free. In r²SCAN another route's start, with the reactants placed otherwise, lies 0.22 eV under this one's, so the barrier from there is that much higher. In r²SCAN another route's end, with the products placed otherwise, lies 0.11 eV under this one's, so the barrier from there is that much higher. The two paths differ in whether Ga6–Hf162 and Zn29–O122 change, so some of the functionals' spread may come from that.", "HSE06": -1.32, "HISS": -1.43, "r²SCAN": -1.32, "r²SCAN+rVV10": -1.32, "RPBE": -1.35}, {"member": "at a depth of 6.7 Å (O86, which was bonded to two Ga and one Zn)", "note": "The two paths differ in whether In14–O143 changes, so some of the functionals' spread may come from that.", "HSE06": 0.76, "HISS": 0.69, "r²SCAN": 0.78, "r²SCAN+rVV10": 0.79, "RPBE": 0.92}], "agreement": {"margin": 0.05, "all methods": {"on_each_member's_sign": {"agree": 2, "disagree": 0}, "on_each_pair's_order": {"agree": 1, "disagree": 0}}, "HISS against HSE06": {"on_each_member's_sign": {"agree": 2, "disagree": 0}, "on_each_pair's_order": {"agree": 1, "disagree": 0}, "mean_difference": -0.09, "mean_absolute_difference_as_percent_of_the_mean_size": 8.7, "mean_absolute_difference_in_changes_between_members_as_percent_of_their_mean_size": 1.9}, "r²SCAN against HSE06": {"on_each_member's_sign": {"agree": 2, "disagree": 0}, "on_each_pair's_order": {"agree": 1, "disagree": 0}, "mean_difference": 0.01, "mean_absolute_difference_as_percent_of_the_mean_size": 1.0, "mean_absolute_difference_in_changes_between_members_as_percent_of_their_mean_size": 1.0}, "r²SCAN+rVV10 against HSE06": {"on_each_member's_sign": {"agree": 2, "disagree": 0}, "on_each_pair's_order": {"agree": 1, "disagree": 0}, "mean_difference": 0.015, "mean_absolute_difference_as_percent_of_the_mean_size": 1.4, "mean_absolute_difference_in_changes_between_members_as_percent_of_their_mean_size": 1.4}, "RPBE against HSE06": {"on_each_member's_sign": {"agree": 2, "disagree": 0}, "on_each_pair's_order": {"agree": 1, "disagree": 0}, "mean_difference": 0.065, "mean_absolute_difference_as_percent_of_the_mean_size": 9.1, "mean_absolute_difference_in_changes_between_members_as_percent_of_their_mean_size": 9.1}}}, {"quantity": "the top's height over the separated reactants, with the site neutral, any molecule in the gas and any carrier at the band edge of amorphous InGaZn₄O₇, in eV", "methods_and_checks": ["Plane-wave PAW DFT, with waves that fade out about a cutoff of 510 eV and end at 561, the one k-point (¼, ¼, ¼) and 0.01 eV of Gaussian smearing. A learned potential proposed each route, and r²SCAN and HSE06 each relaxed its ends and its elastic band, unless a member's note says otherwise. The other hybrids are single points on HSE06's path, and the other functionals on r²SCAN's. Each member has its own lowest route, so the partner atoms can differ, as well as what the series changes. A route has a start and an end. Each is this route's own local minimum, with the reactants or the products side by side, and their lowest form can lie well under it. A site alone was relaxed once from the clean stack's structure, with no search for lower forms. Against 10 measured activation energies of H₂'s reaction with dangling bonds and of the H's loss, with zero-point terms, HSE06 was 0.35 eV off on average (16% of their size). That missed our marks, but beat predicting no change between like cases. The others' mean misses were: HISS 0.36 eV (17%), r²SCAN 0.39 eV (18%). At the Si and Ge of a channel, its barriers counted from H₂ in the gas were on average 0.33 eV too low (21%), and its energies to free an H atom 0.48 eV too high (18%). Some of the measured barriers count from H₂ dissolved in the oxide, which could move that first error by 0.1 eV (6%) either way. Those are all in Si, SiGe, SiC or SiO₂, and no other material's, passivant's or step's energy was checked."], "members": [{"member": "at a depth of 0.6 Å (O142, which was bonded to one Ga, one Hf and one Zn)", "note": "In HSE06 and r²SCAN the start's H₂ is stretched, so it is bound to the site and not free. In r²SCAN another route's start, with the reactants placed otherwise, lies 0.22 eV under this one's, so the barrier from there is that much higher. In r²SCAN another route's end, with the products placed otherwise, lies 0.11 eV under this one's, so the barrier from there is that much higher. The two paths differ in whether Ga6–Hf162 and Zn29–O122 change, so some of the functionals' spread may come from that.", "HSE06": 1.36, "HISS": 1.29, "r²SCAN": 1.21, "r²SCAN+rVV10": 1.08, "RPBE": 1.93}, {"member": "at a depth of 1.8 Å (O92, which was bonded to two Zn, one Ga and one In)", "note": "In HSE06 the program warned that an end may lie above its minimum, which would make the barrier from it too low. In HSE06 the path passes a well of at least 0.29 eV, so it is more than one step, and only one of its tops was climbed. In r²SCAN the path passes a well of at least 0.28 eV, so it is more than one step, and only one of its tops was climbed. The two paths differ in whether Ga9–O241 changes, so some of the functionals' spread may come from that.", "r²SCAN": 1.41, "r²SCAN+rVV10": 1.31, "RPBE": 2.13}, {"member": "at a depth of 2.7 Å (O84, which was bonded to three Zn and one Ga)", "note": "In HSE06 and r²SCAN an atom over 5 Å away moves by over 0.4 Å between the ends, so the energies may include a change in the stack itself. The two paths differ in whether In21–O137, Zn49–O100 and Zn59–O122 change, so some of the functionals' spread may come from that.", "HSE06": 2.06, "HISS": 2.12, "r²SCAN": 1.82, "r²SCAN+rVV10": 1.69, "RPBE": 2.35}, {"member": "at a depth of 6.7 Å (O86, which was bonded to two Ga and one Zn)", "note": "The two paths differ in whether In14–O143 changes, so some of the functionals' spread may come from that.", "HSE06": 2.03, "HISS": 1.94, "r²SCAN": 1.92, "r²SCAN+rVV10": 1.8, "RPBE": 2.55}], "agreement": {"margin": 0.05, "all methods": {"on_each_member's_sign": {"agree": 4, "disagree": 0}, "on_each_pair's_order": {"agree": 5, "disagree": 1}}, "r²SCAN+rVV10 against r²SCAN": {"on_each_member's_sign": {"agree": 4, "disagree": 0}, "on_each_pair's_order": {"agree": 6, "disagree": 0}, "mean_difference": -0.12, "mean_absolute_difference_as_percent_of_the_mean_size": 7.5, "mean_absolute_difference_in_changes_between_members_as_percent_of_their_mean_size": 3.9}, "RPBE against r²SCAN": {"on_each_member's_sign": {"agree": 4, "disagree": 0}, "on_each_pair's_order": {"agree": 6, "disagree": 0}, "mean_difference": 0.65, "mean_absolute_difference_as_percent_of_the_mean_size": 40.9, "mean_absolute_difference_in_changes_between_members_as_percent_of_their_mean_size": 26.0}, "HSE06 against r²SCAN": {"on_each_member's_sign": {"agree": 3, "disagree": 0}, "on_each_pair's_order": {"agree": 2, "disagree": 0, "too_close_to_tell": 1}, "mean_difference": 0.167, "mean_absolute_difference_as_percent_of_the_mean_size": 10.1, "mean_absolute_difference_in_changes_between_members_as_percent_of_their_mean_size": 18.3}, "HISS against r²SCAN": {"on_each_member's_sign": {"agree": 3, "disagree": 0}, "on_each_pair's_order": {"agree": 2, "disagree": 1}, "mean_difference": 0.133, "mean_absolute_difference_as_percent_of_the_mean_size": 8.1, "mean_absolute_difference_in_changes_between_members_as_percent_of_their_mean_size": 39.4}}}]}